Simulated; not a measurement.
{"formula": "ZnO", "space_group": "P6_3mc", "property": "relaxed structure and ground state", "method": {"name": "PBE", "program": "dft", "in_general": "The crystal is relaxed with density functional theory in a plane-wave PAW code, using PBE, a GGA functional, with spin. DFT starts from a learned potential's guess (PET-MAD or PET-OMat) where that lies near the starting structure, and from the starting structure too where the guess goes far. A few collinear magnetic orders are tried wherever a moment survives, and the relaxation keeps the starting symmetry unless such an order lowers it. All this is at 0 K, for perfectly ordered crystals, without zero-point energy, spin–orbit coupling, a Hubbard U or long-range dispersion forces."}, "values": {"volume_Å3_per_atom": 12.32, "density_g_per_cm3": 5.48, "formation_energy_eV_per_atom": -1.425, "band_gap_eV": 0.75, "least_direct_gap_eV": 0.75, "magnetic_order": "none"}, "structure": {"cell": {"a": 3.279, "c": 5.293}, "sites": [["Zn", "2b", "1/3", "2/3", 0], ["O", "2b", "1/3", "2/3", 0.3791]], "relaxed_in": "PBE", "starting_structure": "a measured one from the Crystallography Open Database", "before_relaxation": {"space_group": "P6_3mc", "cell": {"a": 3.249, "c": 5.206}, "sites": [["Zn", "2b", "1/3", "2/3", 0], ["O", "2b", "1/3", "2/3", 0.379]]}}, "measured": ["Measured at 298 K: a = 3.249 Å and c = 5.206 Å (Schreyer et al., Journal of Applied Crystallography, 2014; COD 2300450). The relaxed volume is 3.6% larger. In the measured cell, the relaxed fractional coordinates put every atom within 0.01 Å of its measured place."], "notes_on_the_results": {"notes": ["Relaxed ZnO: space group P6_3mc, 4 atoms in the primitive cell, 12.32 Å³ per atom, 5.48 g/cm³", "Neighbours: Zn has 4 O (3 at 2.00 and 1 at 2.01 Å) [ZnO₄ tetrahedron]. O has 4 Zn (3 at 2.00 and 1 at 2.01 Å). The shortest Zn–Zn distance is 3.25 Å.", "Formation energy: −1.425 eV per atom, from hcp Zn (space group P6_3/mmc) and O₂ molecules.", "Magnetism: no moments survive from a start with parallel spins.", "Band gap (PBE): 0.75 eV, direct, at Γ."]}, "run_times": {"this_calculation": ["PBE single point, 3 runs (4 atoms): from 2 s (245 k-points, spin-polarised) to 2 s (847 k-points) on 4 vCPUs (Intel Xeon), summing to 6 s.", "PBE relaxation (4 atoms, 486 k-points, 7 steps): 7 s on 4 vCPUs (Intel Xeon).", "PBE single point with band energies, 2 runs (4 atoms, 600 k-points): 2 s (bands at 3 k-points) and 5 s (bands at 188 k-points) on 4 vCPUs (Intel Xeon).", "Together these used 80 vCPU-seconds."]}}